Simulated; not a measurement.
{"formula": "Fe15Co", "space_group": "Pm-3m", "property": "core-level shift in X-ray photoemission", "of": {"line": "Co 2p", "reference": "CoTe₂, in space group 164"}, "method": {"name": "r²SCAN without spin–orbit coupling, with a core electron lifted to the Fermi level on one atom in a supercell of 32 atoms, and the valence electrons relaxed (ΔSCF). Our own script subtracts the reference crystal's result", "program": "VASP 6.6.1", "known_error": "Our only tests on magnets were ten lines of Fe, Co, Ni, NiO, Co₃Sn₂S₂, CuBi₂O₄ and VN (to which r²SCAN gives moments), of which divalent Cu's lay 1.5 eV below the measured one, and the others from 0.7 below to 0.4 above, while in ionic oxides without moments most lines were about 1 eV too high."}, "notes": ["A positive shift is a higher binding energy than the reference's. The initial-state part is from the level's depth in the ground state, and the screening part is positive where the hole is screened less well than in the reference. Satellites, vibrations and surfaces are left out.", "The level's depth is from the crystal's own cell, and the screening part from two runs of the supercell with the same settings, with the hole and without. There the hole's atom is a species of its own, and the others may have softer PAW files.", "The reference was calculated at its structure as relaxed in r²SCAN+rVV10.", "The remaining notes are on the crystal's structure and ground state.", "r²SCAN puts the magnetic metals Cr, Fe and Co too low in energy beside many of their compounds, so one that has been made can seem unstable, most of all where that element is among its competing phases.", "r²SCAN can give a metal moments that are too large, or that the real one lacks, and can choose the wrong order."], "caution": "Some of these results are doubtful; see the notes after them.", "values": {"binding_energy_from_the_fermi_level_eV": 778.6, "binding_energy_shift_eV": 0.54, "initial_state_part_eV": 0.61, "screening_part_eV": -0.07, "counted_from": "the Fermi level", "reference_counted_from": "the Fermi level"}, "structure": {"cell": {"a": 5.709}, "sites": [["Fe", "1a", 0, 0, 0], ["Fe", "3c", 0, 0.5, 0.5], ["Fe", "3d", 0.5, 0, 0], ["Fe", "8g", 0.252, 0.252, 0.252], ["Co", "1b", 0.5, 0.5, 0.5]], "relaxed_in": "r²SCAN", "starting_structure": "a calculated one from the Materials Project"}, "ground_state": {"method": "r²SCAN", "program": "our DFT code", "energy_above_hull_meV_per_atom": 3, "magnetic_order": "ferromagnetic"}, "notes_on_the_results": {"notes": ["The spins were started in the crystal's ferromagnetic order. The reference, CoTe₂, is calculated with no moments allowed, so any shift includes what the moments themselves do. The calculated moment on Co, if it is real, would split the line into a multiplet. That is left out, since the level is averaged over both spins, so a spectrum's tallest peak may lie elsewhere. The hole changes its atom's valence moment from 1.9 to 1.0 μB. A real line then has satellites, and this is the energy of its best screened part."]}, "run_times": {"this_property": ["VASP, r²SCAN ground state with its core levels, 2 runs: 1.9 min (3 atoms, 3,600 k-points) and 14 min (16 atoms, 500 k-points, spin-polarised) on 16 vCPUs (AMD EPYC).", "VASP, r²SCAN ΔSCF core-level binding energy from a ground state and a core-hole run, 2 runs: 7.7 min (32 atoms, 4×4×4 k-mesh, spin-polarised) and 18 min (54 atoms, 25 k-points) on 16 vCPUs (AMD EPYC).", "Together these used 11 vCPU-hours.", "Its runs, timed or not, include those on its reference."]}}